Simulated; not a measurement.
{"formula": "K2MnV4O12", "space_group": "P2_1/c", "property": "magnetic ground state among collinear orders", "method": {"name": "r²SCAN+U (U = 1.7 eV on Mn and 1 eV on V)", "program": "dft", "known_error": "On oxides and halides with a U in our tests, it told rightly whether a magnet has a net moment or is an antiferromagnet in 158 of 184, missed measured ordered moments by 0.3 μB on average, and gave an order to 10 of 11 that really have none. Its competing phases and elements may have used any of our builds. Put on one zero, their energies agreed within 0.13 meV per atom in nine of ten, but about one magnetic run in fifty ended in another state."}, "notes": ["The moments are spins alone, and a site's is that within a sphere whose radius is about 0.4 of its atom's shortest bond.", "A label such as V1 counts that element's sites, in the structure's order.", "In our tests on oxides of divalent Mn or Ni, the gap in r²SCAN with a U was mostly too narrow, by up to 1.8 eV."], "caution": "Some of these results are doubtful; see the notes after them.", "structure": {"cell": {"a": 8.234, "b": 9.211, "c": 9.664, "beta": 123.28}, "sites": [["K", "4e", 0.2659, 0.2033, 0.4033], ["Mn", "2a", 0, 0, 0], ["V", "4e", 0.214, 0.7165, 0.8772], ["V", "4e", 0.4635, 0.5569, 0.2588], ["O", "4e", 0.0618, 0.622, 0.7088], ["O", "4e", 0.0792, 0.6783, 0.4132], ["O", "4e", 0.2964, 0.0757, 0.1361], ["O", "4e", 0.3621, 0.5929, 0.0419], ["O", "4e", 0.3702, 0.6793, 0.3429], ["O", "4e", 0.4077, 0.1095, 0.7705]], "relaxed_in": "r²SCAN+U (U = 1.7 eV on Mn and 1 eV on V)", "starting_structure": "a measured one from the Crystallography Open Database"}, "values": {"magnetic_order": "ferromagnetic", "kind_of_order_is_decided_in_this_method": false, "net_moment_μB_per_formula_unit": 5.0, "magnetisation_T": 0.19, "site_moments_μB": {"Mn": 4.12, "V1": 0.1, "V2": 0.03}, "list_of_orders": [{"order": "parallel spins", "energy_meV_per_magnetic_atom": 0}, {"order": "spins opposed in none of the Mn–Mn pairs at 6.68 Å and all at 8.23 Å", "energy_meV_per_magnetic_atom": 0.0}, {"order": "spins opposed in half of the Mn–Mn pairs at 6.68 Å and none at 8.23 Å", "energy_meV_per_magnetic_atom": 1.2}, {"order": "spins opposed in half of the Mn–Mn pairs at 6.68 Å and all at 8.23 Å", "energy_meV_per_magnetic_atom": 1.2}, {"order": "spins opposed in all of the Mn–Mn pairs at 6.68 Å and none at 8.23 Å", "energy_meV_per_magnetic_atom": 2.4}]}, "ground_state": {"method": "r²SCAN+U", "program": "dft", "energy_above_hull_meV_per_atom": 0}, "notes_on_the_results": {"notes": ["By their coarse meshes of k-points, the list's energies can be several meV off.", "The magnetic order is undecided, since the lowest states are too close to rank with confidence. One of them has opposed spins and no net moment, and the values are for another.", "This is the lowest state found from seven collinear starts. The list's distances and energies, per Mn, are from rougher runs with fewer k-points, on the structure relaxed from parallel spins. With the full k-points, and relaxed only where that promised a gain, the best other state lies within 0.1 meV per Mn of it. The gap depends on the order: in r²SCAN+U and on the same k-points, another state, with opposed spins and no net moment, has a gap that is 0.07 eV wider. In the rougher runs, an opposed order at +2.5 meV per Mn has a gap in r²SCAN+U that is 0.25 eV wider than parallel spins'. The list leaves out further states, from +1.2 up."]}}